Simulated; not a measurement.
{"formula": "C4H12Cl9NW3", "space_group": "P-3m1", "property": "relaxed structure and formation energy", "method": {"name": "r²SCAN+rVV10", "program": "dft", "known_error": "On molecular and organic crystals with hydrogen in our tests, none with a Hubbard U, it put 14 formation energies 0.1 eV per atom below their measured enthalpies, and made volumes 5% too small, on average. Its competing phases and elements may have used any of our builds. Put on one zero, their energies agreed within 0.13 meV per atom in nine of ten, but about one magnetic run in fifty ended in another state."}, "notes": ["The values with spin–orbit coupling rest on a further run, with no atom moved and the spins started along c. All the others leave it out.", "The hull is built from a list of measured and predicted phases of these elements, in the same method. Most of those were relaxed by a learned potential and then loosely by DFT, which in a few left the potential's cell as it was.", "Without a U, a chloride of W may be bound much too strongly: in our one test, r²SCAN+rVV10 made the formation energy of WCl₅ 25% more negative than its measured enthalpy (NIST-JANAF tables).", "In our tests the cohesive energies of 22 transition metals missed by 0.4 eV per atom on average, and a compound carries its elements' errors in proportion.", "The formation energy leaves out zero-point energy, which matters with so much hydrogen.", "The cohesive energy is relative to free atoms, and not to free molecules.", "An organic compound can lie far above the hull and still keep, since its bonds change only over high barriers.", "The groups are judged by their atoms' distances, and leave out bonds to metals.", "A label such as H1 counts that element's sites, in the structure's order.", "The formation energy is relative to N₂ molecules, H₂ molecules, bcc W, graphite and Cl₂ molecules.", "Our list of phases has no other structure of this formula, so none was compared.", "Without a U, the gap in r²SCAN+rVV10 of a compound with moments on an open d shell can be several times too narrow.", "The magnetic orders were compared without spin–orbit coupling, which is strong on W, and can change which is lowest.", "r²SCAN+rVV10 can choose the wrong magnetic order, or give one to a crystal that really has none."], "caution": "Some of these results are doubtful; see the notes after them.", "values": {"formation_energy_eV_per_atom": -0.571, "energy_above_hull_meV_per_atom": 74, "cohesive_energy_eV_per_atom": 4.04, "band_gap_eV": 0.7, "gap_is_direct": true, "least_direct_gap_eV": 0.7, "density_g_per_cm3": 3.77, "volume_Å3_per_atom": 14.34, "magnetic_order": "antiferromagnetic", "kind_of_order_is_decided_in_this_method": true, "net_moment_μB_per_formula_unit": 0.0, "formation_energy_with_spin_orbit_eV_per_atom": -0.566, "band_gap_with_spin_orbit_eV": 0.61, "covalent_groups_of_non_metals_per_formula_unit": {"C4H12N": 1}, "dimensions_of_bonding": 0, "is_polar": false, "nearest_neighbours_Å": {"H–C": 1.09, "N–C": 1.5, "W–Cl": 2.39}, "neighbours": {"N": "4 C at 1.50 Å", "H1, H2 and H3": "1 C at 1.09 Å", "W": "5 Cl (2 at 2.39, 2 at 2.41 and 1 at 2.44 Å) and 4 W (2 at 2.86 and 2 at 2.93 Å)", "C1 and C2": "3 H at 1.09 Å and 1 N at 1.50 Å", "Cl1 and Cl2": "2 W at 2.39 to 2.41 Å (73 to 76° apart)", "Cl3": "1 W at 2.44 Å"}, "lowest_mixture_of_other_formulas": [{"formula": "CH4", "space_group": "I-43m", "share_of_atoms": 0.345, "formation_energy_eV_per_atom": -0.258, "structure_is_from": "the Materials Project"}, {"formula": "(NH4)2WCl6", "space_group": "I4/mmm", "share_of_atoms": 0.293, "formation_energy_eV_per_atom": -0.844, "structure_is_from": "our own calculations"}, {"formula": "W6CCl18", "space_group": "P-62c", "share_of_atoms": 0.287, "formation_energy_eV_per_atom": -1.049, "structure_is_from": "the Materials Project"}, {"formula": "C", "share_of_atoms": 0.04}, {"formula": "WC", "space_group": "P-6m2", "share_of_atoms": 0.035, "formation_energy_eV_per_atom": -0.207, "structure_is_from": "the Materials Project"}], "energy_above_that_mixture_meV_per_atom": 74}, "structure": {"cell": {"a": 10.676, "c": 8.427}, "sites": [["N", "2d", "1/3", "2/3", 0.286], ["H", "6i", 0.2776, 0.7224, 0.0672], ["H", "6i", 0.4087, 0.5913, 0.4743], ["H", "12j", 0.1267, 0.4798, 0.3013], ["W", "6i", 0.0916, 0.9084, 0.863], ["C", "2d", "1/3", "2/3", 0.1085], ["C", "6i", 0.4096, 0.5904, 0.3452], ["Cl", "6g", 0.3194, 0, 0], ["Cl", "6i", 0.1041, 0.8959, 0.321], ["Cl", "6i", 0.1992, 0.8008, 0.6958]], "relaxed_in": "r²SCAN+rVV10", "before_relaxation": {"source": "a calculated one from the Materials Project", "space_group": "P-3m1", "cell": {"a": 11.119, "c": 8.777}, "sites": [["N", "2d", "1/3", "2/3", 0.305], ["H", "6i", 0.2795, 0.7205, 0.0932], ["H", "6i", 0.4058, 0.5942, 0.4875], ["H", "12j", 0.1335, 0.4859, 0.3209], ["W", "6i", 0.0886, 0.9114, 0.8689], ["C", "2d", "1/3", "2/3", 0.1335], ["C", "6i", 0.4069, 0.5931, 0.3627], ["Cl", "6g", 0.3091, 0, 0], ["Cl", "6i", 0.1008, 0.8992, 0.3082], ["Cl", "6i", 0.1922, 0.8078, 0.7055]]}}, "notes_on_the_results": {"notes": ["DFT reaches this structure both by itself and after a learned potential has taken the relaxation's first steps. No distortion of lower symmetry was looked for, except any that an order of spins or orbitals brings, so the crystal may be unstable against one.", "Some of its opposed spins lie within one molecule or ion, so they may only be paired there, with no long-range order.", "Through its 5 Cl, W shares corners with 4 W (W–Cl–W 73 to 76°). That count leaves out N and C.", "The strongest bonds, judged by their lengths, form separate W₆Cl₁₈ and C₄H₁₂N groups, and the shortest contact between those is H–Cl at 2.79 Å. Between atoms other than H it is Cl–Cl at 3.58 Å.", "The relaxed crystal is itself among the listed phases, one from the Materials Project, and the Materials Project or the COD lists a sample in its space group.", "The band gap is direct, at M. The conduction bands are as low at K, to within 0.01 eV."]}, "run_times": {"relaxation_and_ground_state": ["The learned potential PET-MAD, first guess at the structure, which DFT may not use (58 atoms): 17 s on 4 vCPUs (AMD EPYC).", "r²SCAN+rVV10 single point, 19 runs: from 12 s (58 atoms, 18 k-points, spin-polarised) to 80 s (58 atoms, 36 k-points, spin-polarised, light settings) on 16 vCPUs, summing to 11 min.", "r²SCAN+rVV10 relaxation, 10 runs (spin-polarised): from 31 s (58 atoms, 60 k-points, 2 steps) to 5.7 min (58 atoms, 36 k-points, 12 steps) on 16 vCPUs, summing to 22 min.", "r²SCAN+rVV10 single point (58 atoms, 36 k-points, spin-polarised, light settings): 4.4 min on 16 vCPUs (Intel Xeon).", "r²SCAN+rVV10 relaxation (116 atoms, 24 k-points, spin-polarised, 10 steps): 35 min on 16 vCPUs (Intel Xeon).", "r²SCAN+rVV10 single point with band energies, 3 runs (58 atoms, spin-polarised): from 42 s (18 k-points, bands at 10 k-points) to 4.2 min (60 k-points, bands at 58 k-points) on 16 vCPUs (Intel Xeon), summing to 7.3 min.", "r²SCAN+rVV10+SOC single point with band energies (58 atoms, 18 k-points, bands at 10 k-points): 91 s on 16 vCPUs (Intel Xeon).", "Together these used 21 vCPU-hours."]}}